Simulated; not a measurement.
{"formula": "RbPtF6", "space_group": "P-1", "property": "electric field gradients and quadrupole couplings", "method": {"name": "r²SCAN", "program": "dft", "known_error": "In our tests on 74 crystals, none a known magnet or with a U, 83 quadrupole couplings lay typically 10% from the measured ones, but small ones can be far off, and in four salts with nearly degenerate d orbitals Fe's Mössbauer splittings were mostly 1.6 to 3 times too large."}, "notes": ["The gradients are for atoms at rest. Vzz is the tensor's principal value of largest size. A coupling is the size of eQVzz/h, for the isotope's tabulated quadrupole moment Q (Stone, IAEA, INDC(NDS)-0833, 2021). A site's number counts its element's sites in the structure's order.", "Spin–orbit coupling is left out, which can move the gradients at and beside Pt. In our tests it moved some heavy elements' by next to nothing, and Bi's in Bi₂Se₃ by over half.", "The gradients are those of the magnetic state, whose order, uneven filling of the orbitals or slight distortion can give a site a gradient or an asymmetry that the structure's symmetry forbids. Where it makes a site's atoms differ, the largest is given. An NQR line leaves out the hyperfine field of that order, which would split it.", "The remaining notes are on the crystal's structure and ground state.", "The ground state's two gaps alone don't show whether spin–orbit coupling has inverted the bands.", "The magnetic orders were compared without spin–orbit coupling, which is strong on Pt, and can change which is lowest.", "r²SCAN can choose the wrong magnetic order, or give one to a crystal that really has none."], "caution": "The crystal's structure or ground state is in some doubt; see the notes after the results.", "values": {"sites": {"Rb": {"Vzz_1e21_V_per_m2": -2.24, "asymmetry": 0.75, "Vzz_axis": "at 19° to its shortest bond (to F)", "isotope": "87Rb", "quadrupole_coupling_size_MHz": 7.24, "highest_NQR_line_MHz": 3.95}, "Pt": {"Vzz_1e21_V_per_m2": null}, "F1": {"Vzz_1e21_V_per_m2": 20.8, "asymmetry": 0.42}, "F2": {"Vzz_1e21_V_per_m2": 20.4, "asymmetry": 0.44}, "F3": {"Vzz_1e21_V_per_m2": 23.8, "asymmetry": 0.03}}}, "structure": {"cell": {"a": 4.957, "b": 5.03, "c": 5.164, "alpha": 97.65, "beta": 96.49, "gamma": 97.59}, "sites": [["Rb", "1a", 0, 0, 0], ["Pt", "1h", 0.5, 0.5, 0.5], ["F", "2i", 0.1811, 0.5795, 0.308], ["F", "2i", 0.2933, 0.1826, 0.5722], ["F", "2i", 0.425, 0.7088, 0.8168]], "relaxed_in": "r²SCAN", "starting_structure": "a calculated one from the Alexandria database"}, "ground_state": {"method": "r²SCAN", "program": "dft", "energy_above_hull_meV_per_atom": 0, "magnetic_order": "ferromagnetic", "kind_of_order_is_decided_in_this_method": false}, "notes_on_the_results": {"notes": ["In 10²¹ V/m², Vzz comes out as −34.6 (asymmetry 0.04) at Pt. That isn't given as a value, since it's what is left of large parts that cancel, on which our codes have disagreed.", "The remaining notes are on the crystal's structure and ground state.", "The crystal's relaxation began in space group C2/m with 8 atoms in the primitive cell, and didn't keep that symmetry.", "The magnetic order is undecided, since the lowest states are too close to rank with confidence.", "Without a U, the gap in r²SCAN of a compound with moments on an open d shell can be several times too narrow.", "Spin–orbit coupling takes the ground state's largest spin moment from 0.39 to 0.20 μB."]}, "run_times": {"this_property": ["r²SCAN single point with electric field gradients, 2 runs (16 atoms, spin-polarised): 1.9 min (360 k-points) and 4.6 min (840 k-points) on 16 vCPUs (Intel Xeon)."]}}